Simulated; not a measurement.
{"formula": "LiCuTe", "space_group": "P4/nmm", "property": "band gap", "method": {"name": "HSE06, without phonons or spin–orbit coupling, but for the values that name the coupling", "program": "dft", "known_error": "In our tests on 80 compounds of Cu or Ag, HSE06 missed the measured gap by 0.35 eV on average, and was usually too narrow."}, "notes": ["HSE06's band edges were sought on its k-mesh, at points where the ground state's bands lie at or near their edges, and where its own levels pointed to a narrower gap. So a place that symmetry doesn't fix is usually taken from those bands, and is only rough.", "The change that spin–orbit coupling makes to the gap is from HSE06 made self-consistent with it.", "Coordinates of k are in the reciprocal axes of the conventional cell."], "caution": "The crystal's structure or ground state is in some doubt; see the notes after the results.", "structure": {"origin_choice": 2, "cell": {"a": 4.18, "c": 6.571}, "sites": [["Li", "2c", 0.25, 0.25, 0.3069], ["Cu", "2a", 0.75, 0.25, 0], ["Te", "2c", 0.25, 0.25, 0.7474]], "relaxed_in": "r²SCAN", "starting_structure": "a guess, made by putting other elements into another crystal's structure, and relaxing or resizing it with learned potentials"}, "values": {"band_gap_eV": 2.05, "gap_type": "indirect", "valence_top_at": "Γ", "conduction_bottom_at": "near k = (0.47, 0, 0.5)", "least_direct_gap_eV": 2.25, "least_direct_gap_at": "Γ", "band_gap_with_spin_orbit_eV": 1.82, "least_direct_gap_with_spin_orbit_eV": 2.02}, "ground_state": {"method": "r²SCAN", "program": "dft", "energy_above_hull_meV_per_atom": 39, "band_gap_eV": 1.53, "band_gap_with_spin_orbit_eV": 1.34, "magnetic_order": "none"}, "notes_on_the_results": {"notes": ["The remaining notes are on the crystal's structure and ground state.", "Another structure of this formula, one from OQMD in space group F-43m, lies 23 meV per atom below the crystal."]}, "run_times": {"this_property": ["HSE06 single point with band energies, 2 runs (6 atoms): 12 s (32 k-points, bands at 1 k-point) and 18 s (72 k-points, bands at 5 k-points) on 16 vCPUs (Intel Xeon).", "HSE06+SOC single point with band energies (6 atoms, 32 k-points, bands at 1 k-point): 14 s on 16 vCPUs (AMD EPYC).", "Together these used 12 vCPU-minutes."]}}